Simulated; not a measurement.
{"formula": "Ti4NbCo3", "space_group": "Pmmm", "property": "plasma frequency and Fermi velocity", "method": {"name": "r²SCAN", "program": "The DFT code and BoltzTraP2 26.3.1", "known_error": "In our tests on 28 metals, its plasma frequencies missed the measured ones by 13% in the median and were mostly too high, most of all in the magnets Fe and FeSn, at 1.7 and 2.6 times the measured."}, "notes": ["BoltzTraP2 interpolated the bands from 2032 irreducible k-points. The sums over the Fermi surface are at 300 K, without spin–orbit coupling. The plasma frequency is Drude's, unscreened. All electrons are taken to have one mean free path λ, which isn't calculated. Correlations that make electrons heavier are left out.", "These are the figures of the magnetic order that is given, and can change much with that order.", "The remaining notes are on the crystal's structure and ground state.", "r²SCAN puts the magnetic metals Cr, Fe and Co too low in energy beside many of their compounds, so one that has been made can seem unstable, most of all where that element is among its competing phases.", "r²SCAN can give a metal moments that are too large, or that the real one lacks, and can choose the wrong order."], "values": {"plasma_frequency_eV": 4.27, "rms_fermi_velocity_1e5_m_per_s": 3.61, "resistivity_times_mean_free_path_1e-16_ohm_m2": 10.5, "lowest_plasma_frequency_eV": 3.66, "highest_plasma_frequency_eV": 4.9, "resistivity_times_mean_free_path_along_best_axis_1e-16_ohm_m2": 8.36, "resistivity_times_mean_free_path_along_worst_axis_1e-16_ohm_m2": 13.9, "spin_polarisation_of_current_percent": 11}, "structure": {"cell": {"a": 3.022, "b": 4.308, "c": 8.757}, "sites": [["Ti", "1a", 0, 0, 0], ["Ti", "1c", 0, 0, 0.5], ["Ti", "2r", 0, 0.5, 0.2643], ["Nb", "1f", 0.5, 0.5, 0], ["Co", "1h", 0.5, 0.5, 0.5], ["Co", "2s", 0.5, 0, 0.2615]], "relaxed_in": "r²SCAN", "starting_structure": "a calculated one from the Alexandria database"}, "ground_state": {"method": "r²SCAN", "program": "dft", "energy_above_hull_meV_per_atom": 84, "magnetic_order": "ferromagnetic"}, "notes_on_the_results": {"notes": ["The plasma frequency is 4.90 eV along a, 4.15 along b and 3.66 along c, with a root mean square of 4.27.", "The resistivity times λ is 8.36 × 10⁻¹⁶ Ω m² along a, 10.6 along b and 13.9 along c, with a harmonic mean of 10.5.", "The mean plasma frequency is 3.17 eV for the majority spin and 2.85 eV for the minority spin, which add in squares. In these sums the two spins have 0.51 and 0.25 states per eV and atom, with root-mean-square velocities of 3.27 and 4.24 × 10⁵ m/s. With one relaxation time, the current's spin polarisation is 11%, in favour of the majority spin."]}, "run_times": {"this_property": ["r²SCAN single point with band energies, 10 runs (8 atoms, 792 k-points, spin-polarised): from 13 s (bands at 392 k-points) to 30 s (bands at 320 k-points) on 16 vCPUs (AMD EPYC), summing to 3.7 min.", "BoltzTraP2, band interpolation and Boltzmann transport, 4 runs (8 atoms): from 7 s (15 bands, 130 irreducible k-points) to 33 s (15 bands, 2,032 irreducible k-points) on 4 vCPUs (AMD EPYC), summing to 56 s.", "Together these used 62 vCPU-minutes."]}}